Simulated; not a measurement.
{"series": "Ions by the loss of CO from FeCp(CO)2X, in the gas", "what_changes": "the ligand X", "about": "These values are gathered from the members' own records, and the series may have further members that aren't given here. A pair of members is compared in the methods that have both. The methods disagree on it if two put it in opposite orders, each by more than any stated margin, and it's otherwise too close to tell if one is within that margin. Signs are counted likewise. A percentage is null where the mean size is within the margin. Agreement between methods doesn't show that they're right.", "quantities": [{"quantity": "the threshold at 0 K of dissociative ionisation, in eV", "methods_and_checks": ["A threshold is the least energy that an electron has to bring for the parts at rest, with no barrier or resonance calculated, and a negative one means that the step gives out energy. Single points in PySCF, in a triple-zeta basis with diffuse functions (quadruple zeta for CCSD(T)), on ωB97X-D3(BJ) structures, with a shared spin–orbit shift and, unless the value is vertical, zero-point energy. A member may never have been made. Each ion has the lowest form that any start reached. Other isomers weren't searched for, and may lie lower. The check that follows covers only the members that are marked as within it. On 16 measured thresholds of dissociative ionisation (of halomethanes, three hydrides and three carbonyls), ωB97M-V is off by a mean of 0.25 eV (2.1%), which passes the limit of 3% that was set beforehand, as do its trends."], "members": [{"member": "e⁻ + FeCpH(CO)2 → FeCpH(CO)⁺ (rearranged) + CO + 2 e⁻ (X = H)", "note": "FeCpH(CO)⁺ has 1 stretched or broken Fe–H bond (2.53 Å) and 1 new C–H contact at a bonding distance (1.11 Å). So this value isn't comparable with an intact ion's.", "ωB97M-V": 8.38, "PBE0-D3(BJ)": 8.58, "r²SCAN-D4": 9.63, "B2GP-PLYP-D3(BJ)": 9.61}, {"member": "e⁻ + FeCpMe(CO)2 → FeCpMe(CO)⁺ + CO + 2 e⁻ (X = Me)", "note": "The methods disagree on the spin of FeCpMe(CO)⁺: the doublet is lower in B2GP-PLYP-D3(BJ), by up to 0.02 eV. The relaxed FeCpMe(CO)⁺ is taken as the quartet in every method. In the reference determinant of B2GP-PLYP-D3(BJ), FeCpMe(CO)⁺ is a mixture of spins (⟨S²⟩ is 4.19, against 3.75 for a pure quartet), which makes B2GP-PLYP-D3(BJ) less sure.", "ωB97M-V": 8.26, "PBE0-D3(BJ)": 8.37, "r²SCAN-D4": 9.08, "B2GP-PLYP-D3(BJ)": 9.64}, {"member": "e⁻ + FeCpEt(CO)2 → FeCpEt(CO)⁺ + CO + 2 e⁻ (X = Et)", "note": "In the reference determinant of B2GP-PLYP-D3(BJ), FeCpEt(CO)⁺ is a mixture of spins (⟨S²⟩ is 1.13, against 0.75 for a pure doublet), which makes B2GP-PLYP-D3(BJ) less sure.", "ωB97M-V": 7.81, "PBE0-D3(BJ)": 8.04, "r²SCAN-D4": 8.44, "B2GP-PLYP-D3(BJ)": 9.0}, {"member": "e⁻ + FeCp(SiH3)(CO)2 → FeCp(SiH3)(CO)⁺ (rearranged) + CO + 2 e⁻ (X = SiH3, silyl)", "note": "FeCp(SiH3)(CO)⁺ has 1 new Fe–H contact at a bonding distance (1.67 Å). So this value isn't comparable with an intact ion's. The double hybrid lies 0.84 eV outside the other functionals' range for this value. Either side may be wrong, as where one determinant describes a species badly. The quartet of FeCp(SiH3)(CO)⁺ lies too close to its doublet to be sure of its spin. Its own record has more doubts.", "ωB97M-V": 8.47, "PBE0-D3(BJ)": 8.76, "r²SCAN-D4": 9.13, "B2GP-PLYP-D3(BJ)": 9.97}, {"member": "e⁻ + FeCpCl(CO)2 → FeCpCl(CO)⁺ + CO + 2 e⁻ (X = Cl)", "note": "In the reference determinant of B2GP-PLYP-D3(BJ), FeCpCl(CO)⁺ is a mixture of spins (⟨S²⟩ is 4.39, against 3.75 for a pure quartet), which makes B2GP-PLYP-D3(BJ) less sure.", "ωB97M-V": 8.4, "PBE0-D3(BJ)": 8.42, "r²SCAN-D4": 8.98, "B2GP-PLYP-D3(BJ)": 9.35}], "agreement": {"margin": 0.05, "all methods": {"on_each_member's_sign": {"agree": 5, "disagree": 0}, "on_each_pair's_order": {"agree": 5, "disagree": 2, "too_close_to_tell": 3}}, "PBE0-D3(BJ) against ωB97M-V": {"on_each_member's_sign": {"agree": 5, "disagree": 0}, "on_each_pair's_order": {"agree": 8, "disagree": 0, "too_close_to_tell": 2}, "mean_difference": 0.17, "mean_absolute_difference_as_percent_of_the_mean_size": 2.1, "mean_absolute_difference_in_changes_between_members_as_percent_of_their_mean_size": 45.2}, "r²SCAN-D4 against ωB97M-V": {"on_each_member's_sign": {"agree": 5, "disagree": 0}, "on_each_pair's_order": {"agree": 6, "disagree": 2, "too_close_to_tell": 2}, "mean_difference": 0.788, "mean_absolute_difference_as_percent_of_the_mean_size": 9.5, "mean_absolute_difference_in_changes_between_members_as_percent_of_their_mean_size": 104.8}, "B2GP-PLYP-D3(BJ) against ωB97M-V": {"on_each_member's_sign": {"agree": 5, "disagree": 0}, "on_each_pair's_order": {"agree": 7, "disagree": 1, "too_close_to_tell": 2}, "mean_difference": 1.25, "mean_absolute_difference_as_percent_of_the_mean_size": 15.1, "mean_absolute_difference_in_changes_between_members_as_percent_of_their_mean_size": 88.4}}}, {"quantity": "the threshold at 0 K of dissociative attachment, with the electron on what remains, in eV", "methods_and_checks": ["A threshold is the least energy that an electron has to bring for the parts at rest, with no barrier or resonance calculated, and a negative one means that the step gives out energy. Single points in PySCF, in a triple-zeta basis with diffuse functions (quadruple zeta for CCSD(T)), on ωB97X-D3(BJ) structures, with a shared spin–orbit shift and, unless the value is vertical, zero-point energy. A member may never have been made. Each ion has the lowest form that any start reached. Other isomers weren't searched for, and may lie lower. Thresholds of attachment aren't checked against measurements."], "members": [{"member": "e⁻ + FeCpH(CO)2 → FeCpH(CO)⁻ + CO (X = H)", "note": "In the reference determinant of B2GP-PLYP-D3(BJ), FeCpH(CO)⁻ is a mixture of spins (⟨S²⟩ is 0.97, against 0.75 for a pure doublet), which makes B2GP-PLYP-D3(BJ) less sure.", "ωB97M-V": 0.49, "PBE0-D3(BJ)": 0.71, "r²SCAN-D4": 0.94, "B2GP-PLYP-D3(BJ)": 1.09}, {"member": "e⁻ + FeCpMe(CO)2 → FeCpMe(CO)⁻ + CO (X = Me)", "note": "The double hybrid lies 0.97 eV outside the other functionals' range for this value. Either side may be wrong, as where one determinant describes a species badly. In the reference determinant of B2GP-PLYP-D3(BJ), FeCpMe(CO)⁻ is a mixture of spins (⟨S²⟩ is 1.41, against 0.75 for a pure doublet), which makes B2GP-PLYP-D3(BJ) less sure.", "ωB97M-V": 0.14, "PBE0-D3(BJ)": 0.34, "r²SCAN-D4": 0.58, "B2GP-PLYP-D3(BJ)": 1.55}, {"member": "e⁻ + FeCpEt(CO)2 → FeCpEt(CO)⁻ (rearranged) + CO (X = Et)", "note": "FeCpEt(CO)⁻ has 1 stretched or broken Fe–C bond (3.12 Å) and 1 stretched or broken Fe–H bond (3.36 Å). So this value isn't comparable with an intact ion's. The double hybrid lies 1.02 eV outside the other functionals' range for this value. Either side may be wrong, as where one determinant describes a species badly. In the reference determinant of B2GP-PLYP-D3(BJ), FeCpEt(CO)⁻ is a mixture of spins (⟨S²⟩ is 1.41, against 0.75 for a pure doublet), which makes B2GP-PLYP-D3(BJ) less sure.", "ωB97M-V": 0.17, "PBE0-D3(BJ)": 0.37, "r²SCAN-D4": 0.6, "B2GP-PLYP-D3(BJ)": 1.62}, {"member": "e⁻ + FeCp(SiH3)(CO)2 → FeCp(SiH3)(CO)⁻ + CO (X = SiH3, silyl)", "note": "The double hybrid lies 1.34 eV outside the other functionals' range for this value. Either side may be wrong, as where one determinant describes a species badly. In the reference determinant of B2GP-PLYP-D3(BJ), FeCp(SiH3)(CO)⁻ is a mixture of spins (⟨S²⟩ is 1.38, against 0.75 for a pure doublet), which makes B2GP-PLYP-D3(BJ) less sure.", "ωB97M-V": 0.12, "PBE0-D3(BJ)": 0.33, "r²SCAN-D4": 0.55, "B2GP-PLYP-D3(BJ)": 1.89}, {"member": "e⁻ + FeCpCl(CO)2 → FeCpCl(CO)⁻ + CO (X = Cl)", "note": "The methods disagree on the spin of FeCpCl(CO)⁻: the doublet is lower in r²SCAN-D4, by up to 0.25 eV. The relaxed FeCpCl(CO)⁻ is taken as the quartet in every method. In the reference determinant of B2GP-PLYP-D3(BJ), FeCpCl(CO)⁻ is a mixture of spins (⟨S²⟩ is 4.41, against 3.75 for a pure quartet), which makes B2GP-PLYP-D3(BJ) less sure.", "ωB97M-V": -0.88, "PBE0-D3(BJ)": -0.87, "r²SCAN-D4": -0.22, "B2GP-PLYP-D3(BJ)": 0.21}], "agreement": {"margin": 0.05, "all methods": {"on_each_member's_sign": {"agree": 4, "disagree": 1}, "on_each_pair's_order": {"agree": 4, "disagree": 3, "too_close_to_tell": 3}}, "PBE0-D3(BJ) against ωB97M-V": {"on_each_member's_sign": {"agree": 5, "disagree": 0}, "on_each_pair's_order": {"agree": 7, "disagree": 0, "too_close_to_tell": 3}, "mean_difference": 0.168, "mean_absolute_difference_as_percent_of_the_mean_size": 46.7, "mean_absolute_difference_in_changes_between_members_as_percent_of_their_mean_size": 15.4}, "r²SCAN-D4 against ωB97M-V": {"on_each_member's_sign": {"agree": 5, "disagree": 0}, "on_each_pair's_order": {"agree": 7, "disagree": 0, "too_close_to_tell": 3}, "mean_difference": 0.482, "mean_absolute_difference_as_percent_of_the_mean_size": 133.9, "mean_absolute_difference_in_changes_between_members_as_percent_of_their_mean_size": 17.2}, "B2GP-PLYP-D3(BJ) against ωB97M-V": {"on_each_member's_sign": {"agree": 4, "disagree": 1}, "on_each_pair's_order": {"agree": 4, "disagree": 3, "too_close_to_tell": 3}, "mean_difference": 1.26, "mean_absolute_difference_as_percent_of_the_mean_size": 351.1, "mean_absolute_difference_in_changes_between_members_as_percent_of_their_mean_size": 96.8}}}]}